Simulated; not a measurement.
{"formula": "Nb3Rh3Pd2", "space_group": "Immm", "property": "Bader charges", "method": {"name": "r²SCAN, with Bader's analysis of the density", "program": "our DFT code", "known_error": "In our tests on over 100 crystals, our DFT code's and VASP's mean charges of an element differed by 0.01 e in the median, and by about 0.3 e at most, in perchlorates, where our DFT code's match a calculation with all the electrons."}, "notes": ["Sites are numbered by element in the order of the structure's list, and are given only where an element's atoms differ by 0.05 e or more.", "A Bader charge is not an oxidation state: in a salt it's usually smaller, and in an alloy it also counts how the atoms share the space.", "Our own script averages the atoms' charges, and gives any maximum of the density on a bond between two like atoms of a non-metal or metalloid to those atoms.", "Electrons between the atoms, as in an electride, count as an atom's unless the density has a maximum there."], "structure": {"cell": {"a": 3.843, "b": 3.919, "c": 16.311}, "sites": [["Nb", "2a", 0, 0, 0], ["Nb", "4j", 0.5, 0, 0.3724], ["Rh", "2c", 0.5, 0.5, 0], ["Rh", "4j", 0.5, 0, 0.1234], ["Pd", "4i", 0, 0, 0.2507]], "relaxed_in": "r²SCAN", "starting_structure": "a calculated one from the Alexandria database"}, "values": {"mean_charges_e": {"Nb": 1.18, "Rh": -0.84, "Pd": -0.51}, "charges_of_unlike_sites_e": {"Nb1": 1.04, "Nb2": 1.26, "Rh1": -0.96, "Rh2": -0.79}, "mean_basin_volumes_Å3": {"Nb": 13.2, "Rh": 17.0, "Pd": 16.0}}, "ground_state": {"method": "r²SCAN", "program": "our DFT code", "energy_above_hull_meV_per_atom": 51, "magnetic_order": "none"}, "run_times": {"this_property": ["Our DFT code, r²SCAN single point with Bader charges (8 atoms, 720 k-points): 38 s on 4 vCPUs (Intel Xeon)."]}}